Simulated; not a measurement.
{"formula": "YNi4As2", "space_group": "P4_2/mnm", "property": "surface energy and work function", "of": {"face": "(1 0 0)", "terminations": ["Ni, with Ni at 0.48 Å and As at 0.95 Å beneath it as cut", "Y, with Ni at 0.63 Å beneath it as cut"]}, "method": {"name": "r²SCAN on a slab", "program": "dft", "known_error": "In our r²SCAN tests, work functions were 0.2 eV too low on average and up to 0.7 (37 faces of 16 crystals), and five elements' mean surface energies within 21% of measurement; compounds' are untested."}, "notes": ["The slab has no spin, so any moment that Ni would take up at the face is left out.", "The surface stress is rough: in our test on one face of a metal, it went from 0.8 to 1.9 N/m with the mesh and the thickness.", "The cut breaks 22.3 Ni–Ni (2.55 to 2.59 Å), 22.3 Y–Ni (3.18 Å), 11.1 Y–As (2.87 to 2.91 Å) and 7.4 Ni–As (2.39 Å) bonds per nm², for the two new faces together.", "The slab's two sides differ, so its energy and stress are their means, and any pair of numbers is in the order of the terminations.", "The slab is bare and stoichiometric. A learned potential (PET-OMat) chose its cut and starting positions, from which r²SCAN relaxed it, with its middle held. A reconstruction may have been missed, and no other thickness was tried."], "structure": {"cell": {"a": 7.217, "c": 3.729}, "sites": [["Y", "2a", 0, 0, 0], ["Ni", "8i", 0.1539, 0.5872, 0], ["As", "4f", 0.2812, 0.2812, 0]], "relaxed_in": "r²SCAN", "starting_structure": "a calculated one from the Materials Project", "slab": {"atoms": 28, "thickness_A": 14.4, "surface_cell": {"a": 3.73, "b": 7.22, "gamma": 90.0}}}, "values": {"mean_surface_energy_J_per_m2": 1.78, "work_function_eV": [4.72, 2.83], "mean_tensile_surface_stress_averaged_over_directions_N_per_m": 0.7, "outer_atoms_move_out_from_slab_middle_A": [{"Ni": -0.37}, {"Y": -0.19}]}, "ground_state": {"method": "r²SCAN", "program": "dft", "energy_above_hull_meV_per_atom": 9, "magnetic_order": "none"}, "notes_on_the_results": {"notes": ["Another cut of this face gives 1.7 J/m²."]}, "run_times": {"this_property": ["The learned potential PET-OMat, first guess at the structure, which DFT may not use (14 atoms): 10 s on 4 vCPUs (Intel Xeon).", "The learned potential PET-OMat, screening and relaxations of candidate slabs, 3 runs (at most 112 atoms): from 55 s (1 face) to 6.2 min (11 faces) on 16 vCPUs (AMD EPYC), summing to 9.5 min.", "r²SCAN relaxation in a fixed cell (70 atoms, 20 k-points, cell with vacuum, 4 steps): 7 s on one H100 GPU.", "r²SCAN relaxation in a fixed cell, 3 runs (cell with vacuum, 5 steps): from 51 s (28 atoms, 50 k-points) to 83 s (56 atoms, 25 k-points) on 16 vCPUs (AMD EPYC), summing to 3.4 min.", "r²SCAN single point, 6 runs: from 26 s (14 atoms, 1,080 k-points) to 3.0 min (70 atoms, 42 k-points, cell with vacuum) on 16 vCPUs (AMD EPYC), summing to 9.9 min.", "r²SCAN single point, 2 runs (14 atoms): 78 s (1,170 k-points) and 14 min (1,134 k-points) on 4 vCPUs (AMD EPYC).", "Together these used 7.1 vCPU-hours and 7 s of an H100.", "These runs were for 4 cuts of its faces together."]}}